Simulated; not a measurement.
{"formula": "Y3AsTe3", "space_group": "P6_3/m", "property": "relaxed structure and formation energy", "method": {"name": "r²SCAN+rVV10", "program": "dft"}, "notes": ["A learned potential took the relaxation's first steps, and DFT finished it. No distortion of lower symmetry was looked for, except any that an order of spins or orbitals brings, so the crystal may be unstable against one.", "The values with spin–orbit coupling rest on a further run, with no atom moved. All the others leave it out.", "The hull is built from a list of measured and predicted phases of these elements, in the same method. Most of those were relaxed by a learned potential and then loosely by DFT, which in a few left the potential's cell as it was.", "In our tests the cohesive energies of 22 transition metals missed by 0.4 eV per atom on average, and a compound carries its elements' errors in proportion.", "The formation energy is relative to hcp Y (ferromagnetic in r²SCAN+rVV10, unlike the real metal; the moments lower that metal by about 40 meV per Y atom), grey As and trigonal Te.", "Our list of phases has no other structure of this formula, so none was compared.", "Its two gaps alone don't show whether spin–orbit coupling has inverted the bands.", "With spin–orbit coupling a gap in r²SCAN+rVV10 is usually too narrow, unless the bands are inverted, so it needn't be nearer the real one than the gap without."], "caution": "Some of these results are doubtful; see the notes after them.", "structure": {"cell": {"a": 11.905, "c": 4.155}, "sites": [["Y", "6h", 0.4901, 0.1485, 0.25], ["As", "2c", "1/3", "2/3", 0.25], ["Te", "6h", 0.36, 0.3159, 0.25]], "relaxed_in": "r²SCAN+rVV10", "before_relaxation": {"source": "a calculated one from the Open Quantum Materials Database", "space_group": "P6_3/m", "cell": {"a": 11.964, "c": 4.17}, "sites": [["Y", "6h", 0.4909, 0.148, 0.25], ["As", "2c", "1/3", "2/3", 0.25], ["Te", "6h", 0.3597, 0.3152, 0.25]]}}, "values": {"formation_energy_eV_per_atom": -1.601, "energy_above_hull_meV_per_atom": 125, "cohesive_energy_eV_per_atom": 4.97, "band_gap_eV": 0.31, "gap_is_direct": false, "least_direct_gap_eV": 0.32, "density_g_per_cm3": 4.72, "volume_Å3_per_atom": 36.43, "magnetic_order": "none", "formation_energy_with_spin_orbit_eV_per_atom": -1.595, "band_gap_with_spin_orbit_eV": 0.19, "least_direct_gap_with_spin_orbit_eV": 0.2, "dimensions_of_bonding": 3, "is_polar": false, "nearest_neighbours_Å": {"Y–As": 2.99, "Y–Te": 3.02}, "neighbours": {"Y": "2 As at 2.99 Å and 4 Te (2 at 3.02, 1 at 3.08 and 1 at 3.12 Å) [YAs₂Te₄ octahedron, angles 85 to 97°]", "As": "6 Y at 2.99 Å", "Te": "4 Y (2 at 3.02, 1 at 3.08 and 1 at 3.12 Å)"}, "shortest_distances_of_other_pairs_Å": {"Y–Y": 3.73}, "lowest_mixture_of_other_formulas": [{"formula": "Y2Te3", "space_group": "Fddd", "share_of_atoms": 0.714, "formation_energy_eV_per_atom": -1.685, "structure_is_from": "the Materials Project"}, {"formula": "YAs", "space_group": "Fm-3m", "share_of_atoms": 0.286, "formation_energy_eV_per_atom": -1.831, "structure_is_from": "the Materials Project"}], "energy_above_that_mixture_meV_per_atom": 125}, "notes_on_the_results": {"notes": ["With a gap as narrow as this crystal's, r²SCAN+rVV10 can put the wrong valley lowest, as it does in Ge.", "Through its 2 As and 4 Te, Y shares faces with 2 Y, edges with 4 Y, and corners with 8 Y (Y–As/Te–Y 133 to 138°).", "No moments survive from a start with parallel spins.", "The band gap is indirect, from Γ to a point near k = (0.07, 0.2, 0). At their nearest, the two edges' k-points lie 0.15 Å⁻¹ apart. The least direct gap lies at Γ. Here k is in the reciprocal axes of the conventional cell.", "In r²SCAN+rVV10, a gap as narrow as this crystal's is often half the real one, or less."], "on_the_method": {"known_error": "On compounds with a large volume per atom in our tests, it missed measured formation enthalpies by 0.06 eV per atom and volumes by 1.7% on average. Its competing phases and elements may have used any of our builds. Put on one zero, their energies agreed within 0.13 meV per atom in nine of ten, but about one magnetic run in fifty ended in another state."}}, "run_times": {"relaxation_and_ground_state": ["The learned potential PET-MAD, first guess at the structure, which DFT may not use (14 atoms): 17 s on 4 vCPUs (AMD EPYC).", "r²SCAN+rVV10 single point, 3 runs (14 atoms): from 12 s (54 k-points, light settings) to 25 s (24 k-points, spin-polarised) on 4 vCPUs (AMD EPYC), summing to 52 s.", "r²SCAN+rVV10 single point, 2 runs (14 atoms): 8 s (54 k-points, spin-polarised, light settings) and 11 s (160 k-points) on 16 vCPUs (AMD EPYC).", "r²SCAN+rVV10 relaxation, 2 runs (14 atoms): 15 s (144 k-points, 4 steps) and 16 s (63 k-points, 8 steps) on 16 vCPUs (AMD EPYC).", "r²SCAN+rVV10 single point with band energies, 2 runs (14 atoms, 72 k-points): 12 s (bands at 17 k-points) and 16 s (bands at 68 k-points) on 16 vCPUs (AMD EPYC).", "r²SCAN+rVV10+SOC single point with band energies, 2 runs (14 atoms, 54 k-points): 22 s (with a search for the band edges over many further k-points) and 28 s (bands at 11 k-points) on 16 vCPUs (AMD EPYC).", "Together these used 39 vCPU-minutes."]}}